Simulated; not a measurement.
{"formula": "LaAuSi", "space_group": "P-6m2", "property": "optical response and colour of a metal", "method": {"name": "r²SCAN", "program": "dft", "known_error": "In our tests on 21 metals, its reflectance near 633 nm missed the measured one by 4 percentage points in the median, but by 19 to 28 in copper, TiN and AuAl₂, and in an earlier test by 38 in VN."}, "notes": ["The spectrum is that of independent particles, without local fields or spin–orbit coupling. The free electrons' damping isn't calculated, but taken as 0.1 eV. The transitions between bands are smeared by 0.1 eV, and their lifetimes, which would smooth peaks and dips, are left out.", "A reflectance is a flat surface's at normal incidence, and the colour is that of its mirror reflection in daylight. They and ε are means over polarisations. The film is free-standing and has that mean ε, and the sunlight is AM1.5G. The sphere is far smaller than the wavelength, and a value for a range is a mean over photon energy. The dip is the lowest clear local minimum from 390 to 750 nm, and its place is only rough.", "r²SCAN puts the filled d bands of Au too high, so any transitions from them begin too low, in a true metal by some tenths of an eV. r²SCAN misplaces the f levels of La, so the transitions from or to them are unreliable.", "The lowest plasmon is taken as the first energy at which ε₁ rises through zero with an ε₂ under 2, or under 5 if that zero is sharp. The strongest peak of energy loss can lie far higher. Over 8 eV ε₁ often grazes zero, so the plasmon can be many eV wide, and another zero could have counted. Its energy hasn't been tested against measurement."], "caution": "The crystal's structure or ground state is in some doubt; see the notes after the results.", "values": {"unscreened_plasma_energy_of_free_electrons_eV": 3.01, "least_unscreened_plasma_energy_over_polarisations_eV": 2.34, "polarisation_of_plasmon_and_onset": "across c", "lowest_plasmon_eV": 13.29, "interband_onset_eV": null, "reflectance_percent": {"450 nm": 37, "550 nm": 39, "633 nm": 36, "650 nm": 38}, "permittivity_at_633_nm": {"ε1": 2.1, "ε2": 8.9}, "dip_in_reflectance": {"wavelength_nm": 610, "reflectance_percent": 35}, "interband_ε2": {"0.5 eV": 15, "0.75 eV": 21, "1 eV": 40, "1.25 eV": 34, "1.5 eV": 19, "2 eV": 8.8, "3 eV": 8.9, "5 eV": 9.7}, "colour_CIELAB": {"L*": 68, "a*": -5, "b*": 1, "C*": 5}, "sunlight_absorbed_by_an_opaque_piece_percent": 51, "daylight_through_a_10_nm_film_percent": 39, "width_of_hyperbolic_range_eV": 0.0, "absorption_of_a_small_sphere_in_water_um2_per_um3": {"400 to 700 nm": 18, "700 to 1350 nm": 6.8}, "mean_interband_ε2_from_800_to_2500_nm": 28}, "structure": {"cell": {"a": 4.34, "c": 4.313}, "sites": [["La", "1a", 0, 0, 0], ["Au", "1d", "1/3", "2/3", 0.5], ["Si", "1f", "2/3", "1/3", 0.5]], "relaxed_in": "r²SCAN", "starting_structure": "a calculated one from the Alexandria database"}, "ground_state": {"method": "r²SCAN", "program": "dft", "energy_above_hull_meV_per_atom": 13, "magnetic_order": "none"}, "notes_on_the_results": {"notes": ["The free electrons' plasma energy is 3.01 eV (3.3 across c and 2.3 along c). The plasmon is given for light polarised across c, where the crystal conducts best. That polarisation's ε₁ first rises through zero at 0.50 eV, but with an ε₂ of 31 that is too damped to count as a plasmon. The lowest zero that is sharp, or has little loss, is the plasmon at 13.29 eV.", "Up to 8 eV, the mean ε₂ of the transitions between bands has local peaks of 45 at 1.1 eV, 13 at 2.4 eV and 11 at 4.0 eV. For light polarised across c, the ε₂ of the transitions between bands is already over 1 at 0.3 eV, the lowest energy that is looked at, so no onset is given. A clear window, in which it stays under 1 just above the plasmon, is looked for only where the plasmon lies under 5 eV.", "At 633 nm, depending on the polarisation, it reflects 38% across c and 32% along c, a contrast of 6 points.", "Between 0.5 and 5 eV, a small sphere of it in water absorbs with its most prominent peak at 1.81 eV, where its cross-section for each volume is 19 μm² per μm³ and ε is −1.8 + 9.1i for the polarisation that absorbs most. By 5 eV that cross-section has risen further, to 49. The sphere's plasmon needs ε₁ near −3.5 and a small ε₂.", "From 5.10 eV to 5.40 eV, ε₁ is negative for one polarisation and positive for another, and that is the widest of several such stretches. But to count as hyperbolic it has to be larger in size than ε₂ in both, and no such range is 0.05 eV wide. Within that stretch it comes nearest at 5.28 eV, where ε is 0.30 + 9.2i across c and −0.86 + 8.7i along c.", "The remaining notes are on the crystal's structure and ground state.", "The crystal lies 13 meV per atom above another structure of this formula, one built by analogy with a form of YAuSi, in space group P6_3/mmc."]}, "run_times": {"this_property": ["r²SCAN single point with independent-particle optics (3 atoms, 10×10×10 k-mesh, 51 bands, k·p interpolation between the k-points): 29 s on 4 vCPUs (AMD EPYC)."]}}